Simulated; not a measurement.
{"formula": "NaBaUO4", "space_group": "I4mm", "property": "refractive index and optical absorption", "method": {"name": "r²SCAN+U by independent particles, moved to HSE06's gap, without excitons, local fields, phonons or spin–orbit coupling", "program": "dft", "known_error": "We have no test on magnets, and in our tests on 54 other crystals with direct gaps over 1.2 eV, it missed the refractive index measured below the gap by 3% on average."}, "notes": ["In a magnet one shift for all transitions is crude, and those within an ion's own shell, which colour many such crystals, are missing. With uranium, spin–orbit coupling could lower the edge by anything from almost nothing to about 1.2 eV, and no value from this spectrum is corrected for that. If p, d or f levels of uranium form a band edge, spin–orbit coupling mixes them, which can brighten a weak or forbidden transition, though not one that parity forbids, and can shrink the spread between polarisations. r²SCAN+U misplaces the f levels of uranium, so the transitions from or to them are unreliable.", "Spin–orbit coupling, which is left out, splits a partly filled f shell, and may change the gap and this spectrum markedly.", "The onsets share the error of HSE06's gap. We have no test on such magnets, and in our tests on four magnetic dioxides of actinides HSE06 missed the measured gap by 0.3 eV on average.", "The remaining notes are on the crystal's structure and ground state.", "The ground state's moments on uranium are the spins alone, without the orbital moments that spin–orbit coupling brings. The real moments on uranium, and their order, may be quite different, or they may vanish.", "In our tests on UO₂, CeO₂ and CeF₃, the gap in r²SCAN+U was about 1 to 3 eV too narrow (against the measured gaps in Chen and Kaltsoyannis, J. Phys. Chem. C 126, 11426, 2022; Lukens et al., Chemical Science, 2023; and Itoh et al., Journal of Luminescence, 2009).", "With spin–orbit coupling a gap in r²SCAN+U is usually too narrow, so it needn't be nearer the real one than the gap without.", "r²SCAN+U can choose the wrong magnetic order, or give one to a crystal that really has none."], "caution": "Some of these results are doubtful; see the notes after them.", "structure": {"cell": {"a": 4.375, "c": 12.947}, "sites": [["Na", "2a", 0, 0, 0], ["Ba", "2a", 0, 0, 0.3053], ["U", "2a", 0, 0, 0.6527], ["O", "2a", 0, 0, 0.4965], ["O", "2a", 0, 0, 0.8153], ["O", "4b", 0, 0.5, 0.1609]], "relaxed_in": "r²SCAN+U (U = 1 eV on uranium)", "starting_structure": "a calculated one from the Alexandria database"}, "values": {"refractive_index_at_long_wavelengths": 1.89, "electronic_permittivity": 3.56, "refractive_index_at_589_nm": 1.92, "refractive_index_at_589_nm_by_polarisation": {"across c": 1.9, "along c": 1.98}, "birefringence_at_long_wavelengths": 0.076, "birefringence_at_589_nm": 0.078, "abbe_number": 34, "onset_of_direct_absorption_at_1_per_μm_eV": 5.22, "onset_above_band_gap_eV": 1.61, "onset_of_direct_absorption_at_10_per_μm_eV": 5.52, "direct_absorption_at_589_nm_per_μm": 0, "efficiency_of_an_ideal_solar_cell_0.5_μm_thick_by_direct_absorption_percent": 0.1}, "ground_state": {"method": "r²SCAN+U", "program": "dft", "energy_above_hull_meV_per_atom": 77, "magnetic_order": "antiferromagnetic"}, "notes_on_the_results": {"notes": ["Every transition is moved up by 1.21 eV, which makes the least direct gap 3.65 eV, as in HSE06. The band gap in HSE06 is 3.61 eV, and without phonons nothing is absorbed between the two.", "The transition across r²SCAN+U's least direct gap is forbidden or nearly so: its Kane energy 2|p|²/m is under 0.01 eV. The first transition at that point whose mean Kane energy is 1 eV or more lies 2.07 eV higher.", "Direct absorption that is under 1 per μm, but can still matter in a thick piece, begins at the least direct gap of 3.65 eV.", "Some polarisation reaches 1 per μm at 4.24 eV, but from 4.25 to 5.21 eV none does, and only at 5.22 eV do they all. By axis, it is first reached at 5.22 eV across c and 4.24 eV along c. In between, the strongest absorption falls back to 0.11 per μm, at 4.84 eV.", "Up to 11 eV, the mean ε₂, smoothed by 0.1 eV, has peaks of 3.0 at 6.1 eV, 3.7 at 7.1 eV, 5.9 at 8.2 eV and 3.6 at 10.3 eV.", "A weaker band lies below the main absorption, and the onset at 1 per μm may be either's."]}, "run_times": {"this_property": ["HSE06 single point with band energies, 2 runs (14 atoms, 36 k-points, bands at 3 k-points, spin-polarised): 2.2 to 2.8 min each on 16 vCPUs.", "PBEsol+U single point, 2 runs (14 atoms, 3×3×3 k-mesh, spin-polarised): 7 to 9 s each on 4 vCPUs (AMD EPYC).", "PBEsol+U search for the lowest filling of the orbitals (14 atoms, 3×3×3 k-mesh, spin-polarised, light settings): 10 s on 4 vCPUs (AMD EPYC).", "r²SCAN+U single point with independent-particle optics, 2 runs (14 atoms, 144 k-points, spin-polarised): 28 s (1 k-point for the optics, 56 empty bands) and 6.7 min (84 empty bands, k·p interpolation between the k-points) on 16 vCPUs (AMD EPYC).", "Together these used 3.3 vCPU-hours."]}}